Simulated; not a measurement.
{"formula": "Hf3Zr5N8", "space_group": "R-3m", "property": "Bader charges", "method": {"name": "r²SCAN, with Bader's analysis of the density", "program": "our DFT code", "known_error": "In our tests on over 100 crystals, our DFT code's and VASP's mean charges of an element differed by 0.01 e in the median, and by about 0.3 e at most, in perchlorates, where our DFT code's match a calculation with all the electrons."}, "notes": ["Sites are numbered by element in the order of the structure's list, and are given only where an element's atoms differ by 0.05 e or more.", "A Bader charge is not an oxidation state: in a salt it's usually smaller, and in an alloy it also counts how the atoms share the space.", "Our own script averages the atoms' charges, and gives any maximum of the density on a bond between two like atoms of a non-metal or metalloid to those atoms.", "Electrons between the atoms, as in an electride, count as an atom's unless the density has a maximum there.", "The values leave out spin–orbit coupling."], "structure": {"cell": {"a": 6.449, "c": 15.844}, "sites": [["Hf", "9d", 0.5, 0, 0.5], ["Zr", "3a", 0, 0, 0], ["Zr", "3b", 0, 0, 0.5], ["Zr", "9e", 0.5, 0, 0], ["N", "6c", 0, 0, 0.2462], ["N", "18h", 0.1641, 0.8359, 0.0859]], "relaxed_in": "r²SCAN", "starting_structure": "a calculated one from the Alexandria database"}, "values": {"mean_charges_e": {"Hf": 2.12, "Zr": 1.92, "N": -2.0}, "charges_of_unlike_sites_e": {"Zr1": 1.97, "Zr2": 1.98, "Zr3": 1.88}, "mean_basin_volumes_Å3": {"Hf": 10.9, "Zr": 11.7, "N": 12.4}}, "ground_state": {"method": "r²SCAN", "program": "our DFT code", "energy_above_hull_meV_per_atom": 41, "magnetic_order": "none"}, "run_times": {"this_property": ["Our DFT code, r²SCAN single point with Bader charges (16 atoms, 8×8×8 k-mesh): 11 s on 16 vCPUs (AMD EPYC)."]}}